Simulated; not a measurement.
{"formula": "Ba2AgIn3", "space_group": "Cm", "property": "plasma frequency and Fermi velocity", "method": {"name": "r²SCAN", "program": "The DFT code and BoltzTraP2 26.3.1", "known_error": "In our tests on 28 metals, its plasma frequencies missed the measured ones by 13% in the median and were mostly too high, most of all in the magnets Fe and FeSn, at 1.7 and 2.6 times the measured."}, "notes": ["BoltzTraP2 interpolated the bands from 814 irreducible k-points. The sums over the Fermi surface are at 300 K, without spin–orbit coupling. The plasma frequency is Drude's, unscreened. All electrons are taken to have one mean free path λ, which isn't calculated. Correlations that make electrons heavier are left out.", "These are the figures of the magnetic order that is given, and can change much with that order."], "caution": "The crystal's structure or ground state is in some doubt; see the notes after the results.", "values": {"plasma_frequency_eV": 2.8, "rms_fermi_velocity_1e5_m_per_s": 3.9, "resistivity_times_mean_free_path_1e-16_ohm_m2": 28.8, "lowest_plasma_frequency_eV": 2.19, "highest_plasma_frequency_eV": 3.34, "resistivity_times_mean_free_path_along_best_axis_1e-16_ohm_m2": 20.5, "resistivity_times_mean_free_path_along_worst_axis_1e-16_ohm_m2": 44.5, "spin_polarisation_of_current_percent": 10}, "structure": {"cell": {"a": 12, "b": 5.118, "c": 8.471, "beta": 132.93}, "sites": [["Ba", "2a", 0, 0, 0], ["Ba", "2a", 0.0942, 0, 0.6003], ["Ag", "2a", 0.3826, 0, 0.5792], ["In", "2a", 0.3874, 0, 0.2008], ["In", "2a", 0.7058, 0, 0.0212], ["In", "2a", 0.7192, 0, 0.4045]], "relaxed_in": "r²SCAN", "starting_structure": "a calculated one from the Alexandria database"}, "ground_state": {"method": "r²SCAN", "program": "dft", "energy_above_hull_meV_per_atom": 32, "magnetic_order": "ferromagnetic", "kind_of_order_is_decided_in_this_method": false}, "notes_on_the_results": {"notes": ["The plasma frequency is 3.34 eV along b, 2.74 at 18° from the normal to the bc plane and 2.19 at 18° from c, with a root mean square of 2.80.", "The resistivity times λ is 20.5 × 10⁻¹⁶ Ω m² along b, 30.5 at 10° from a and 44.5 at 10° from the normal to the ab plane, with a harmonic mean of 28.8.", "The mean plasma frequency is 2.07 eV for the majority spin and 1.88 eV for the minority spin, which add in squares. In these sums the two spins have 0.36 and 0.26 states per eV and atom, with root-mean-square velocities of 3.80 and 4.04 × 10⁵ m/s. With one relaxation time, the current's spin polarisation is 10%, in favour of the majority spin.", "The remaining notes are on the crystal's structure and ground state.", "The magnetic order is undecided, since a rougher run with opposed spins, which are slight within the atomic spheres, ended near or below parallel spins and wasn't followed up. DFT often gives a metal weak moments that the real one lacks, so this one's may not be real."]}, "run_times": {"this_property": ["r²SCAN single point with band energies, 5 runs (6 atoms, 500 k-points, spin-polarised): from 33 s (bands at 328 k-points) to 61 s (bands at 814 k-points) on 16 vCPUs (AMD EPYC), summing to 3.5 min.", "BoltzTraP2, band interpolation and Boltzmann transport, 3 runs (6 atoms, 7 bands): from 6 s (112 irreducible k-points) to 11 s (814 irreducible k-points) on 4 vCPUs (AMD EPYC), summing to 24 s.", "Together these used 58 vCPU-minutes."]}}